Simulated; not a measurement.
{"formula": "SrLaZn", "space_group": "I4mm", "property": "Bader charges", "method": {"name": "r²SCAN, with Bader's analysis of the density", "program": "our DFT code", "known_error": "In our tests on over 100 crystals, our DFT code's and VASP's mean charges of an element differed by 0.01 e in the median, and by about 0.3 e at most, in perchlorates, where our DFT code's match a calculation with all the electrons."}, "notes": ["A Bader charge is not an oxidation state: in a salt it's usually smaller, and in an alloy it also counts how the atoms share the space.", "Our own script averages the atoms' charges, and gives any maximum of the density on a bond between two like atoms of a non-metal or metalloid to those atoms.", "Electrons between the atoms, as in an electride, count as an atom's unless the density has a maximum there."], "caution": "The crystal's structure or ground state is in some doubt; see the notes after the results.", "structure": {"cell": {"a": 3.821, "c": 14.088}, "sites": [["Sr", "2a", 0, 0, 0], ["La", "2a", 0, 0, 0.261], ["Zn", "2a", 0, 0, 0.644]], "relaxed_in": "r²SCAN", "starting_structure": "a calculated one from the Alexandria database"}, "values": {"mean_charges_e": {"Sr": 1.07, "La": 0.46, "Zn": -1.52}, "mean_basin_volumes_Å3": {"Sr": 26.2, "La": 40.7, "Zn": 35.9}}, "ground_state": {"method": "r²SCAN", "program": "our DFT code", "energy_above_hull_meV_per_atom": 70, "magnetic_order": "ferromagnetic", "kind_of_order_is_decided_in_this_method": false}, "notes_on_the_results": {"notes": ["The remaining notes are on the crystal's structure and ground state.", "The magnetic order is undecided, since a rougher run with opposed spins, which are slight within the atomic spheres, ended near or below parallel spins and wasn't followed up. DFT often gives a metal weak moments that the real one lacks, so this one's may not be real."]}, "run_times": {"this_property": ["Our DFT code, r²SCAN single point with Bader charges (3 atoms, 2,304 k-points, spin-polarised): 1.9 min on 4 vCPUs (AMD EPYC)."]}}